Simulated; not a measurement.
{"formula": "La4AsP2O", "space_group": "Cmcm", "property": "plasma frequency and Fermi velocity", "method": {"name": "r²SCAN+rVV10", "program": "The DFT code and BoltzTraP2 26.3.1", "known_error": "In our tests on 28 metals, its plasma frequencies missed the measured ones by 13% in the median and were mostly too high, most of all in the magnets Fe and FeSn, at 1.7 and 2.6 times the measured."}, "notes": ["BoltzTraP2 interpolated the bands from 258 irreducible k-points. The sums over the Fermi surface are at 300 K, without spin–orbit coupling. The plasma frequency is Drude's, unscreened. All electrons are taken to have one mean free path λ, which isn't calculated. Correlations that make electrons heavier are left out."], "values": {"plasma_frequency_eV": 2.11, "rms_fermi_velocity_1e5_m_per_s": 3.34, "resistivity_times_mean_free_path_1e-16_ohm_m2": 39.4, "lowest_plasma_frequency_eV": 0.92, "highest_plasma_frequency_eV": 2.81, "resistivity_times_mean_free_path_along_best_axis_1e-16_ohm_m2": 22.8, "resistivity_times_mean_free_path_along_worst_axis_1e-16_ohm_m2": 174}, "structure": {"cell": {"a": 4.206, "b": 13.729, "c": 14.683}, "sites": [["La", "4a", 0, 0, 0], ["La", "4c", 0, 0.4329, 0.25], ["La", "8f", 0, 0.2693, 0.6259], ["As", "4c", 0, 0.1079, 0.25], ["P", "8f", 0, 0.3642, 0.0577], ["O", "4c", 0, 0.8403, 0.25]], "relaxed_in": "r²SCAN+rVV10", "starting_structure": "a calculated one from the Alexandria database"}, "ground_state": {"method": "r²SCAN+rVV10", "program": "dft", "energy_above_hull_meV_per_atom": 50, "magnetic_order": "none"}, "notes_on_the_results": {"notes": ["The plasma frequency is 2.81 eV along a, 2.15 along b and 0.92 along c, with a root mean square of 2.11. On their own k-mesh, these sums have 0.40 states per eV and atom at the Fermi level.", "The resistivity times λ is 22.8 × 10⁻¹⁶ Ω m² along a, 37.7 along b and 174 along c, with a harmonic mean of 39.4."]}, "run_times": {"this_property": ["r²SCAN+rVV10 single point with band energies, 5 runs (16 atoms, 180 k-points): from 25 s (bands at 50 k-points) to 42 s (bands at 320 k-points) on 16 vCPUs (AMD EPYC), summing to 2.9 min.", "BoltzTraP2, band interpolation and Boltzmann transport, 3 runs (16 atoms, 4 bands): from 2 s (50 irreducible k-points) to 2 s (258 irreducible k-points) on 4 vCPUs (AMD EPYC), summing to 6 s.", "Together these used 46 vCPU-minutes."]}}